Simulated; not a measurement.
{"formula": "Rb2MoF7", "space_group": "Pmn2_1", "property": "refractive index and optical absorption", "method": {"name": "r²SCAN+U by independent particles, moved to HSE06's gap, without excitons, local fields, phonons or spin–orbit coupling", "program": "dft", "known_error": "We have no test on magnets, and in our tests on 54 other crystals with direct gaps over 1.2 eV, it missed the refractive index measured below the gap by 3% on average."}, "notes": ["In a magnet one shift for all transitions is crude, and those within an ion's own shell, which colour many such crystals, are missing.", "The onsets share the error of HSE06's gap. In our one test on a magnet of a 4d or 5d metal HSE06's gap was about 2 eV wider than the measured one, and in 44 magnetic insulators of 3d metals it missed by 0.7 eV on average.", "Coordinates of k are in the reciprocal axes of the conventional cell.", "The remaining notes are on the crystal's structure and ground state.", "The gap in r²SCAN+U may be too narrow, but a U on Mo or W can also open a gap in a crystal that is really a metal.", "r²SCAN+U can choose the wrong magnetic order, or give one to a crystal that really has none.", "A U can give moments to a compound with one d electron that really has none, as it does the metal SrVO₃, and VO₂, whose ions really pair.", "With a U, an order of the d orbitals can distort a crystal far more than it really does."], "caution": "Some of these results are doubtful; see the notes after them.", "values": {"refractive_index_at_long_wavelengths": 1.53, "electronic_permittivity": 2.34, "refractive_index_at_589_nm": 1.55, "refractive_index_at_589_nm_by_polarisation": {"along a": 1.56, "along b": 1.56, "along c": 1.53}, "birefringence_at_long_wavelengths": 0.03, "birefringence_at_589_nm": 0.028, "abbe_number": null, "onset_of_direct_absorption_at_1_per_μm_eV": 5.21, "onset_above_band_gap_eV": 3.0, "onset_of_direct_absorption_at_10_per_μm_eV": 5.63, "direct_absorption_at_589_nm_per_μm": 0, "efficiency_of_an_ideal_solar_cell_0.5_μm_thick_by_direct_absorption_percent": 1.2}, "structure": {"cell": {"a": 5.988, "b": 10.333, "c": 5.872}, "sites": [["Rb", "2a", 0, 0.0067, 0], ["Rb", "2a", 0, 0.3565, 0.496], ["Mo", "2a", 0, 0.7594, 0.494], ["F", "2a", 0, 0.9502, 0.5013], ["F", "4b", 0.1931, 0.6093, 0.4904], ["F", "4b", 0.2088, 0.8006, 0.7386], ["F", "4b", 0.218, 0.8019, 0.2597]], "relaxed_in": "r²SCAN+U (U = 2.7 eV on Mo)", "starting_structure": "a guess, made by putting other elements into another crystal's structure, and relaxing or resizing it with learned potentials"}, "ground_state": {"method": "r²SCAN+U", "program": "dft", "energy_above_hull_meV_per_atom": 0, "magnetic_order": "ferromagnetic", "kind_of_order_is_decided_in_this_method": false}, "notes_on_the_results": {"notes": ["Every transition is moved up by 0.49 eV, which makes the least direct gap 2.25 eV, as in HSE06. The band gap in HSE06 is 2.21 eV, and without phonons nothing is absorbed between the two.", "The transition across r²SCAN+U's least direct gap, at the zone-boundary point k = (0.5, 0, 0.5), is forbidden or nearly so: its Kane energy 2|p|²/m is under 0.01 eV. No transition at that point up to 3.0 eV higher has a mean Kane energy of 1 eV.", "Direct absorption that is under 1 per μm, but can still matter in a thick piece, begins at the least direct gap of 2.25 eV.", "Some polarisation reaches 1 per μm at 2.25 eV, but from 2.32 to 5.20 eV none does, and only at 5.26 eV do they all. By axis, it is first reached at 5.20 eV along a, 5.26 eV along b and 2.25 eV along c. In between, the strongest absorption falls back to 0.00 per μm, at 2.54 eV.", "Up to 9 eV, the mean ε₂, smoothed by 0.1 eV, has 5 peaks, of which the lowest in energy and the most prominent are 1.4 at 6.1 eV, 1.3 at 6.7 eV, 1.3 at 7.7 eV and 2.7 at 8.6 eV.", "The mean index rises by 0.0067 from 656 to 486 nm, for an Abbe number of 82.7, which doesn't count, since the crystal absorbs at or near those wavelengths.", "Sunlight (AM1.5G) offers 10.5 mA/cm² above the band gap of 2.21 eV, of which a film 500 nm thick on a mirror, with no reflection at its front, absorbs 0.7. With only the radiative loss of a perfect absorber with that gap, a film's efficiency would be 1.2%.", "A weaker band lies below the main absorption, and the onset at 1 per μm may be either's.", "The remaining notes are on the crystal's structure and ground state.", "The crystal's structure is within 0.1 Å of space group Pmmn.", "The crystal's relaxation began in space group Pmmn with 20 atoms in the primitive cell, and didn't keep that symmetry.", "The magnetic order is undecided, since the lowest states are too close to rank with confidence."]}, "run_times": {"this_property": ["HSE06 single point with band energies, 2 runs (20 atoms, 18 k-points, bands at 6 k-points, spin-polarised): 94 s to 2.3 min each on 16 vCPUs (Intel Xeon).", "PBEsol+U single point, 2 runs (20 atoms, 8 k-points, spin-polarised): 13 to 22 s each on 4 vCPUs (Intel Xeon).", "PBEsol+U search for the lowest filling of the orbitals (20 atoms, 8 k-points, spin-polarised, light settings): 2.3 min on 4 vCPUs (Intel Xeon).", "r²SCAN+U single point with independent-particle optics (20 atoms, 120 k-points, 60-point k-mesh for the optics, 164 bands, k·p interpolation between the k-points, spin-polarised): 2.5 min on 16 vCPUs (Intel Xeon).", "r²SCAN+U single point with independent-particle optics (20 atoms, 120 k-points, 1 k-point for the optics, 42 empty bands, spin-polarised): 44 s on 16 vCPUs (AMD EPYC).", "Together these used 2.1 vCPU-hours."]}}